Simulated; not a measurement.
{"formula": "Na3HoTm2S6", "space_group": "C2/m", "property": "relaxed structure and formation energy", "method": {"name": "r²SCAN", "program": "our DFT code", "known_error": "On compounds of trivalent lanthanides with 4f in the core in our tests, it missed measured volumes by 1.5% and five formation enthalpies by 0.1 eV per atom on average. Its competing phases and elements may have used any of our builds. Put on one zero, their energies agreed within 0.13 meV per atom in nine of ten, but about one magnetic run in fifty ended in another state."}, "notes": ["A learned potential took the relaxation's first steps, and DFT finished it. No distortion of lower symmetry was looked for, except any that an order of spins or orbitals brings, so the crystal may be unstable against one.", "The hull is built from a list of measured and predicted phases of these elements, in the same method. Most of those were relaxed by a learned potential and then loosely by DFT, which in a few left the potential's cell as it was.", "A label such as Na1 counts that element's sites, in the structure's order.", "The formation energy is relative to bcc Na, hcp Ho (taken without spin, though weak 5d moments would lower that metal by about 20 meV per atom in r²SCAN with 4f frozen), hcp Tm (taken without spin, though weak 5d moments would lower that metal by about 25 meV per atom in r²SCAN with 4f frozen) and orthorhombic S₈.", "Our list of phases has no other structure of this formula, so none was compared.", "Ho and Tm are calculated as trivalent, with their 4f electrons held in the core, so those moments and levels are left out. Their PAW files are pslibrary's, regenerated with an added f projector that was set by agreement with VASP.", "Holding 4f in the core leaves false steps in formation energy from one lanthanide to the next. The energy above the hull mostly cancels these steps. A frozen 4f shell overstates the lanthanides' contraction. In our r²SCAN tests against measured cells, insulators' volumes were typically 2% too large with Pr or Nd and 1 to 2% too small with Dy to Tm, against 0.5% too large with Y, La or Lu. Tm's empty 4f level may really lie below the conduction band, and narrow the gap.", "The gap in r²SCAN is usually too narrow, unless a real 4f level lies inside it."], "structure": {"cell": {"a": 6.797, "b": 11.775, "c": 6.985, "beta": 108.94}, "sites": [["Na", "2a", 0, 0, 0], ["Na", "4g", 0, 0.3335, 0], ["Ho", "2d", 0, 0.5, 0.5], ["Tm", "4h", 0, 0.1667, 0.5], ["S", "4i", 0.2398, 0, 0.726], ["S", "8j", 0.2431, 0.3322, 0.7259]], "relaxed_in": "r²SCAN", "before_relaxation": {"source": "a calculated one from the Alexandria database", "space_group": "C2/m", "cell": {"a": 6.829, "b": 11.827, "c": 7.052, "beta": 108.83}, "sites": [["Na", "2a", 0, 0, 0], ["Na", "4g", 0, 0.3337, 0], ["Ho", "2d", 0, 0.5, 0.5], ["Tm", "4h", 0, 0.1668, 0.5], ["S", "4i", 0.2394, 0, 0.7246], ["S", "8j", 0.2426, 0.3323, 0.7245]]}}, "values": {"formation_energy_eV_per_atom": -2.155, "energy_above_hull_meV_per_atom": 0, "band_gap_eV": 2.72, "gap_is_direct": false, "least_direct_gap_eV": 3.11, "density_g_per_cm3": 4.8, "volume_Å3_per_atom": 22.03, "magnetic_order_without_4f_moments": "none", "dimensions_of_bonding": 3, "is_polar": false, "nearest_neighbours_Å": {"Tm–S": 2.71, "Ho–S": 2.73, "Na–S": 2.89}, "neighbours": {"Na1": "6 S (2 at 2.89 and 4 at 2.91 Å) [NaS₆ octahedron, angles 85 to 95°]", "Na2": "6 S (2 at 2.89, 2 at 2.90 and 2 at 2.91 Å) [NaS₆ octahedron, angles 85 to 95°]", "Ho": "6 S at 2.73 Å [HoS₆ octahedron]", "Tm": "6 S at 2.71 Å [TmS₆ octahedron]", "S1": "2 Tm at 2.71 Å, 1 Ho at 2.73 Å and 3 Na (1 at 2.89 and 2 at 2.90 Å)", "S2": "2 Tm at 2.71 Å, 1 Ho at 2.73 Å and 3 Na (1 at 2.89 and 2 at 2.91 Å)"}, "shortest_distances_of_other_pairs_Å": {"Na–Na": 3.92, "Tm–Tm": 3.92, "Ho–Tm": 3.92}, "lowest_mixture_of_other_formulas": [{"formula": "NaTmS2", "space_group": "R-3m", "share_of_atoms": 0.667, "formation_energy_eV_per_atom": -2.156, "structure_is_from": "the Materials Project"}, {"formula": "NaHoS2", "space_group": "R-3m", "share_of_atoms": 0.333, "formation_energy_eV_per_atom": -2.152, "structure_is_from": "the Materials Project"}], "energy_above_that_mixture_meV_per_atom": 0}, "notes_on_the_results": {"notes": ["Through its 6 S, each Na shares edges with 6 Na, 2 Ho and 4 Tm, and corners with 2 Ho and 4 Tm. Through its 6 S, Ho shares edges with 6 Na and 6 Tm, and corners with 6 Na. Through its 6 S, Tm shares edges with 6 Na, 3 Ho and 3 Tm, and corners with 6 Na.", "No moments survive from a start with parallel spins.", "The band gap is indirect, from Γ to the zone-boundary point k = (0.5, 0.5, −0.5). The least direct gap lies at a point near k = (0, 0.86, 0). Here k is in the reciprocal axes of the conventional cell."]}, "run_times": {"relaxation_and_ground_state": ["The learned potential PET-OMat, first guess at the structure, which DFT may not use (12 atoms): 6 s on 4 vCPUs (Intel Xeon).", "Our DFT code, r²SCAN single point, 2 runs (12 atoms): 15 s (32 k-points, spin-polarised) and 23 s (160 k-points) on 4 vCPUs (Intel Xeon).", "Our DFT code, r²SCAN relaxation (12 atoms, 32 k-points, 5 steps): 16 s on 4 vCPUs (Intel Xeon).", "Our DFT code, r²SCAN single point with band energies (12 atoms, 36 k-points, bands at 92 k-points): 8 s on 16 vCPUs (Intel Xeon).", "Our DFT code, r²SCAN single point with band energies, 2 runs (12 atoms, 36 k-points): 10 s (bands at 23 k-points) and 13 s (bands at 33 k-points) on 4 vCPUs (Intel Xeon).", "Together these used 7.7 vCPU-minutes."]}}